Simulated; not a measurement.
{"formula": "Ba5Bi3O", "space_group": "I4/mcm", "property": "surface energy and band edges", "of": {"face": "(0 0 1)", "termination": "half a plane of BiO, with 2 Ba at 1.54 Å beneath it as cut"}, "method": {"name": "r²SCAN+rVV10 on a slab", "program": "dft"}, "notes": ["The cut leaves half of one plane on each side, and a face that ends in a whole plane can have very different values.", "The slab is bare and stoichiometric. A learned potential (PET-OMat) chose its cut and starting positions, from which r²SCAN+rVV10 relaxed it, with its middle held.", "The values leave out spin–orbit coupling.", "The remaining notes are on the crystal's structure and ground state.", "The ground state's band edges weren't searched for again with spin–orbit coupling, so its gap with that may be too wide. The ground state's two gaps alone don't show whether spin–orbit coupling has inverted the bands.", "Without spin–orbit coupling, the gap in r²SCAN+rVV10 of a compound of Pb, Bi or Po can be far wider than the real one, as it is in PbTe and Bi₂Te₃.", "With spin–orbit coupling a gap in r²SCAN+rVV10 is usually too narrow, unless the bands are inverted, so it needn't be nearer the real one than the gap without.", "r²SCAN+rVV10 can choose the wrong magnetic order, or give one to a crystal that really has none."], "caution": "Some of these results are doubtful; see the notes after them.", "structure": {"cell": {"a": 9.3, "c": 15.952}, "sites": [["Ba", "4c", 0, 0, 0], ["Ba", "16l", 0.1508, 0.6508, 0.1538], ["Bi", "4a", 0, 0, 0.25], ["Bi", "8h", 0.3625, 0.8625, 0], ["O", "4b", 0, 0.5, 0.25]], "relaxed_in": "r²SCAN+rVV10", "starting_structure": "a calculated one from the Alexandria database", "slab": {"atoms": 72, "thickness_A": 16.0, "surface_cell": {"a": 13.15, "b": 13.16, "gamma": 90.0}}}, "values": {"surface_energy_J_per_m2": null, "ionisation_energy_eV": null, "electron_affinity_eV": null}, "ground_state": {"method": "r²SCAN+rVV10", "program": "dft", "energy_above_hull_meV_per_atom": 4, "magnetic_order": "antiferromagnetic"}, "notes_on_the_results": {"notes": ["More than 3.5 Å below the face, neighbouring atoms move 0.6 Å against each other as the slab relaxes, so it may no longer be a piece of this crystal. So its figures are unreliable, and none is given as a value.", "The cut breaks 11.6 Ba–Bi (3.86 to 3.99 Å) and 4.6 Ba–O (2.51 Å) bonds per nm², besides 13.9 Ba–Ba (4.03 to 4.16 Å) contacts, for the two new faces together."], "on_the_method": {"known_error": "None applies, since it gives no value."}}, "run_times": {"this_property": ["The learned potential PET-OMat, first guess at the structure, which DFT may not use (36 atoms): 8 s on 4 vCPUs (Intel Xeon).", "The learned potential PET-OMat, screening and relaxations of candidate slabs, 4 runs: from 65 s (at most 96 atoms, 1 face) to 6.5 min (at most 178 atoms, 7 faces) on 16 vCPUs, summing to 13 min.", "r²SCAN+rVV10 relaxation in a fixed cell, 4 runs (spin-polarised, cell with vacuum): from 3.1 min (108 atoms, 4 k-points, 6 steps) to 15 min (108 atoms, 9 k-points, 6 steps) on 32 vCPUs, summing to 34 min.", "r²SCAN+rVV10 relaxation in a fixed cell, 7 runs (spin-polarised, cell with vacuum): from 6.4 min (72 atoms, 6 k-points, 8 steps) to 18 min (72 atoms, 9 k-points, 7 steps) on 16 vCPUs, summing to 82 min.", "r²SCAN+rVV10 single point, 3 runs (spin-polarised): from 4 s (36 atoms, 30 k-points) to 7 s (108 atoms, 4 k-points, cell with vacuum) on one H100 GPU, summing to 17 s.", "r²SCAN+rVV10 single point (36 atoms, 32 k-points, spin-polarised): 2.5 min on 4 vCPUs (Intel Xeon 6975P-C).", "r²SCAN+rVV10 single point, 5 runs (spin-polarised, cell with vacuum): from 5.9 min (180 atoms, 4 k-points) to 58 min (108 atoms, 25 k-points) on 32 vCPUs (Intel Xeon), summing to 1.8 h.", "r²SCAN+rVV10 single point, 10 runs (spin-polarised): from 47 s (36 atoms, 45 k-points) to 16 min (108 atoms, 9 k-points, cell with vacuum) on 16 vCPUs, summing to 60 min.", "r²SCAN+rVV10 single point with band energies, 2 runs (spin-polarised, cell with vacuum): 19 min (180 atoms, 4 k-points, bands at 9 k-points) and 41 min (108 atoms, 25 k-points, bands at 12 k-points) on 32 vCPUs (Intel Xeon).", "r²SCAN+rVV10 single point with band energies, 4 runs (spin-polarised): from 22 s (36 atoms, 8 k-points, bands at 1 k-point) to 21 min (108 atoms, 6 k-points, bands at 14 k-points, cell with vacuum) on 16 vCPUs (Intel Xeon), summing to 41 min.", "HSE06 single point with band energies (36 atoms, 4 k-points, bands at 5 k-points, spin-polarised): 86 s on 32 vCPUs (Intel Xeon).", "HSE06 single point (72 atoms, 2 k-points, spin-polarised, cell with vacuum): 18 min on 16 vCPUs (Intel Xeon).", "HSE06 single point (72 atoms, 4 k-points, spin-polarised, cell with vacuum): 14 min on 32 vCPUs (Intel Xeon).", "Together these used 171 vCPU-hours and 17 s of an H100.", "These runs were for 6 cuts of its faces together."]}}